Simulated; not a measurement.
{"formula": "Fe8Al2Si", "space_group": "C2/m", "property": "electric field gradients and quadrupole couplings", "method": {"name": "r²SCAN", "program": "dft", "known_error": "In our tests on 74 crystals, none a known magnet or with a U, 83 quadrupole couplings lay typically 10% from the measured ones, but small ones can be far off, and in four salts with nearly degenerate d orbitals Fe's Mössbauer splittings were mostly 1.6 to 3 times too large."}, "notes": ["The gradients are for atoms at rest. Vzz is the tensor's principal value of largest size. A coupling is the size of eQVzz/h, for the isotope's tabulated quadrupole moment Q (Stone, IAEA, INDC(NDS)-0833, 2021). A site's number counts its element's sites in the structure's order.", "The gradients are those of the magnetic state, whose order, uneven filling of the orbitals or slight distortion can give a site a gradient or an asymmetry that the structure's symmetry forbids. Where it makes a site's atoms differ, the largest is given. An NQR line leaves out the hyperfine field of that order, which would split it.", "The remaining notes are on the crystal's structure and ground state.", "r²SCAN puts the magnetic metals Cr, Fe and Co too low in energy beside many of their compounds, so one that has been made can seem unstable, most of all where that element is among its competing phases.", "r²SCAN can give a metal moments that are too large, or that the real one lacks, and can choose the wrong order."], "caution": "Some of these results are doubtful; see the notes after them.", "structure": {"cell": {"a": 11.955, "b": 4.052, "c": 6.144, "beta": 117.67}, "sites": [["Fe", "4i", 0.0858, 0, 0.4488], ["Fe", "4i", 0.1803, 0, 0.8983], ["Fe", "4i", 0.3632, 0, 0.8289], ["Fe", "4i", 0.4638, 0, 0.2704], ["Al", "4i", 0.2807, 0, 0.3632], ["Si", "2a", 0, 0, 0]], "relaxed_in": "r²SCAN", "starting_structure": "a calculated one from the Alexandria database"}, "values": {"sites": {"Fe1": {"Vzz_1e21_V_per_m2": 1.33, "asymmetry": 0.37}, "Fe2": {"Vzz_1e21_V_per_m2": 1.33, "asymmetry": 0.13}, "Fe3": {"Vzz_1e21_V_per_m2": -5.7, "asymmetry": 0.04}, "Fe4": {"Vzz_1e21_V_per_m2": -1.05, "asymmetry": 0.52}, "Al": {"Vzz_1e21_V_per_m2": 0.51, "asymmetry": 0.72, "Vzz_axis": "at 24° to its shortest bond (to Fe)", "isotope": "27Al", "quadrupole_coupling_size_MHz": 1.79, "highest_NQR_line_MHz": 0.497}, "Si": {"Vzz_1e21_V_per_m2": 1.1, "asymmetry": 0.5}}}, "ground_state": {"method": "r²SCAN", "program": "dft", "energy_above_hull_meV_per_atom": 41, "magnetic_order": "ferromagnetic"}, "notes_on_the_results": {"notes": ["By Löwdin's projections, Al's p orbital along the axis of Vzz holds 0.90 electrons, and the two across it 0.93 each on average. These counts move charge from anions to cations, so they compare only between sites with like neighbours, and to about 0.03 electron. In our tests an imbalance of under 0.2 electron followed the gradient poorly.", "At Fe1, Fe2, Fe3, Fe4 and Si, a coarser mesh of k-points may change the gradient by up to a quarter, or by 0.04 × 10²¹ V/m² where it is small."]}, "run_times": {"this_property": ["r²SCAN single point with electric field gradients, 2 runs (11 atoms, spin-polarised): 48 s (672 k-points) and 98 s (1,536 k-points) on 16 vCPUs (AMD EPYC).", "r²SCAN single point (11 atoms, 672 k-points, spin-polarised): 55 s on 16 vCPUs (AMD EPYC).", "Together these used 54 vCPU-minutes."]}}